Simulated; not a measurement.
{"formula": "TiIr3Zn2", "space_group": "Cmmm", "property": "electric field gradients and quadrupole couplings", "method": {"name": "r²SCAN", "program": "dft", "known_error": "These runs use's own PAW data, which differ from the ground state's."}, "notes": ["The gradients are for atoms at rest. Vzz is the tensor's principal value of largest size. A coupling is the size of eQVzz/h, for the isotope's tabulated quadrupole moment Q (Stone, IAEA, INDC(NDS)-0833, 2021). A site's number counts its element's sites in the structure's order.", "Spin–orbit coupling is left out, which can move the gradients at and beside Ir. In our tests it moved some heavy elements' by next to nothing, and Bi's in Bi₂Se₃ by over half."], "caution": "Some of these results are doubtful; see the notes after them.", "structure": {"cell": {"a": 4.293, "b": 12.876, "c": 6.026}, "sites": [["Ti", "4i", 0, 0.1622, 0], ["Ir", "4k", 0, 0, 0.2549], ["Ir", "8n", 0, 0.3323, 0.2495], ["Zn", "2b", 0.5, 0, 0], ["Zn", "2c", 0.5, 0, 0.5], ["Zn", "4j", 0, 0.1682, 0.5]], "relaxed_in": "r²SCAN", "starting_structure": "a calculated one from the Alexandria database"}, "values": {"sites": {"Ti": {"Vzz_1e21_V_per_m2": 0.36, "asymmetry": 0.34, "isotope": "49Ti", "quadrupole_coupling_size_MHz": 2.13, "highest_NQR_line_MHz": 0.451}, "Ir1": {"Vzz_1e21_V_per_m2": 4.53, "asymmetry": 0.36, "Vzz_axis": "along b", "isotope": "191Ir", "quadrupole_coupling_size_MHz": 89.3, "highest_NQR_line_MHz": 45.6}, "Ir2": {"Vzz_1e21_V_per_m2": -4.57, "asymmetry": 0.48, "Vzz_axis": "at 28° to its shortest bond (to Zn)", "isotope": "191Ir", "quadrupole_coupling_size_MHz": 90.2, "highest_NQR_line_MHz": 46.8}, "Zn1": {"Vzz_1e21_V_per_m2": 0.73, "asymmetry": 0.25, "isotope": "67Zn", "quadrupole_coupling_size_MHz": 2.16, "highest_NQR_line_MHz": 0.64}, "Zn2": {"Vzz_1e21_V_per_m2": -1.25, "asymmetry": 0.57, "isotope": "67Zn", "quadrupole_coupling_size_MHz": 3.68, "highest_NQR_line_MHz": 1.04}, "Zn3": {"Vzz_1e21_V_per_m2": 0.89, "asymmetry": 0.24, "isotope": "67Zn", "quadrupole_coupling_size_MHz": 2.64, "highest_NQR_line_MHz": 0.783}}}, "ground_state": {"method": "r²SCAN", "program": "dft", "energy_above_hull_meV_per_atom": 7, "magnetic_order": "none"}, "notes_on_the_results": {"notes": ["At Ir2, a coarser mesh of k-points changes the gradient by 15%.", "By Löwdin's projections in the DFT code, Ir1's d orbitals hold 8.30 electrons, and dxy + dx²−y² − (dxz + dyz)/2 − dz² is +0.09, with z along the axis of Vzz; Ir2's d orbitals hold 8.25 electrons, and dxy + dx²−y² − (dxz + dyz)/2 − dz² is −0.05, with z along the axis of Vzz. These counts move charge from anions to cations, so they compare only between sites with like neighbours, and to about 0.03 electron. A positive imbalance makes Vzz more positive, but uneven p orbitals, which aren't counted, often outweigh it.", "The gradient at Ir1 and Ir2 is less sure than the known error says.", "At Ti, Zn1, Zn2 and Zn3, a coarser mesh of k-points may change the gradient by up to a quarter, or by 0.04 × 10²¹ V/m² where it is small."]}, "run_times": {"this_property": ["r²SCAN single point with electric field gradients (12 atoms, 1,050 k-points): 31 s on 4 vCPUs (AMD EPYC).", "r²SCAN single point with electric field gradients on a coarser k-mesh as a check (12 atoms, 540 k-points): 59 s on 4 vCPUs (Intel Xeon).", "r²SCAN single point (12 atoms, 540 k-points): 55 s on 4 vCPUs (AMD EPYC).", "Together these used 9.7 vCPU-minutes."]}}